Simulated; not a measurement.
{"formula": "Zn4V2O9", "space_group": "P2_1", "property": "point defect", "of": {"defect": "O vacancy", "site": ["O", "2a", 0.0115, 0.1824, 0.0794]}, "method": {"name": "r²SCAN supercell at one k-point, searched from several starting structures in PBEsol, corrected for its size, and set against HSE06's band edges", "program": "VASP 6.6.1, with our DFT code for the band edges and the permittivity, and pydefect 0.10.1 for the correction", "known_error": "Seven anion vacancies' levels were 0.6 eV from measured ones on average; formation energies were 0.5 eV off for Schottky and Frenkel pairs, nearly all in halides, and a like calculation of neutral oxygen vacancies was 0.8 eV off."}, "notes": ["In such a compound of V, HSE06's gap may be too wide as well as too narrow, and the levels' depths err with it. The edges' error also passes into the formation energies of charged states, and of those with a shallow or localised carrier.", "The remaining notes are on the crystal's structure and ground state.", "In our tests on thirteen oxides of pentavalent V, the gap in r²SCAN was from 13% narrower than the measured one to 30% wider, and more often wider."], "caution": "Some of these results are doubtful; see the notes after them.", "values": {"host_band_gap_eV": 3.99, "stable_charges": [2, 1, 0], "further_charges_may_be_stable": true, "transition_levels": [{"charges": "+2/+1", "above_valence_band_eV": 2.56, "below_conduction_band_eV": 1.43, "kind": "electron localised at the defect"}, {"charges": "+1/0", "above_valence_band_eV": null, "below_conduction_band_eV": null}], "formation_energy_with_fermi_level_at_valence_band_top_eV": {"+2": -3.72, "+1": -1.16, "0": 2.46}, "formation_energy_with_fermi_level_in_mid_gap_eV": 0.27, "growth_for_these_energies": {"favours_the_defect": "most", "chemical_potentials_from_elements_at_0_K_eV": {"O": -2.28}, "in_equilibrium_with": ["the phases into which the crystal would decompose, in its place", "solid ZnO from the Materials Project", "solid V₅O₉"]}, "opposite_growth": {"chemical_potentials_from_elements_at_0_K_eV": {"O": -1.1}, "in_equilibrium_with": ["the phases into which the crystal would decompose, in its place", "O₂ gas at 1000 K and 1 bar"], "adds_to_formation_energy_eV": 1.18}, "unpaired_electrons": {"+2": 0, "+1": 1, "0": 0}, "capture_of_a_carrier": {"charge_before": 1, "captures": "hole", "zero_phonon_line_eV": 2.56, "relaxation_energy_eV": 0.86, "mean_phonon_energy_meV": 72, "huang_rhys_factor": 12.0, "classical_barrier_to_nonradiative_capture_eV": 0.83, "emission_peak_if_radiative_eV": 1.7, "emission_width_at_300_K_eV": 0.63}}, "structure": {"cell": {"a": 9.668, "b": 8.135, "c": 10.326, "beta": 117.27}, "sites": [["Zn", "2a", 0.0635, 0, 0.2366], ["Zn", "2a", 0.0664, 0.3882, 0.2273], ["Zn", "2a", 0.1936, 0.7517, 0.0823], ["Zn", "2a", 0.2518, 0.0068, 0.7402], ["Zn", "2a", 0.2607, 0.3816, 0.7376], ["Zn", "2a", 0.285, 0.7031, 0.3885], ["Zn", "2a", 0.3976, 0.4536, 0.2069], ["Zn", "2a", 0.4403, 0.0301, 0.2824], ["V", "2a", 0.0425, 0.7037, 0.5565], ["V", "2a", 0.144, 0.1748, 0.0035], ["V", "2a", 0.3598, 0.1894, 0.5202], ["V", "2a", 0.4678, 0.6776, 0.9696], ["O", "2a", 0.0115, 0.1824, 0.0794], ["O", "2a", 0.0581, 0.878, 0.6616], ["O", "2a", 0.0796, 0.5307, 0.6683], ["O", "2a", 0.0716, 0.3144, 0.8707], ["O", "2a", 0.131, 0.1964, 0.6013], ["O", "2a", 0.1377, 0.9768, 0.9455], ["O", "2a", 0.1848, 0.718, 0.5096], ["O", "2a", 0.1863, 0.1892, 0.3658], ["O", "2a", 0.2214, 0.5411, 0.2342], ["O", "2a", 0.2591, 0.8911, 0.2555], ["O", "2a", 0.3205, 0.2277, 0.1486], ["O", "2a", 0.3456, 0.195, 0.8852], ["O", "2a", 0.3461, 0.6294, 0.0454], ["O", "2a", 0.3825, 0.3713, 0.6076], ["O", "2a", 0.3972, 0.0253, 0.6404], ["O", "2a", 0.4154, 0.8555, 0.878], ["O", "2a", 0.4482, 0.5263, 0.8454], ["O", "2a", 0.4987, 0.1765, 0.4597]], "relaxed_in": "r²SCAN", "starting_structure": "a measured one from the Crystallography Open Database"}, "ground_state": {"method": "r²SCAN", "program": "our DFT code", "energy_above_hull_meV_per_atom": 8, "magnetic_order": "none"}, "notes_on_the_results": {"notes": ["Charges from +2 to 0 were calculated, in a supercell of 120 atoms whose images lie 10.4 Å apart. There, at one mean-value k-point, away from Γ, VASP relaxed eight defect structures with PBEsol, and then, with r²SCAN, the best at each charge that the defect held. A relaxation stops, often at its first step in the second functional, once it is predicted to gain under 4 meV more in the first or 8 meV in the second, and that gain is counted. One that runs out of steps may have up to 50 meV left. The size correction (after Kumagai and Oba) uses a static permittivity of 10.6 to 14.1 by axis. Of three sites it is on the one that is lowest at a charge of +2, by 0.64 and 1.20 eV in PBEsol. Its other charges were started only there, and on another site its levels may differ. Of the 18 sites that O has, only three were calculated.", "Aligned by the mean electrostatic potential, HSE06's valence-band top lies 0.80 eV below r²SCAN's, and its conduction-band bottom 0.51 eV above r²SCAN's, whose gap is 2.68 eV with the supercell's settings. Unless it is said below, a deep level stays put while those edges move, so its depth changes by that edge's shift.", "At the level (+2/+1) the electron is localised on a single V (one with 4 O neighbours). Its energy is taken from the orbital that it fills, in the distorted cell with that orbital empty, since r²SCAN would spread it out, and moves with the conduction-band bottom from r²SCAN to HSE06. The level (+1/0) isn't settled, since if the localised electron comes out too deep, it comes out too near the conduction band. The crossing (+2/0) doesn't depend on that, and lies 3.09 eV above the valence-band top.", "At a charge of +2, its nearest V (at first 1.78 Å away) moves about 0.65 Å outwards, and its 3 nearest Zn (at first 2.00 to 2.16 Å away) move by 0.1 to 0.4 Å outwards. At a charge of 0, its nearest V (at first 1.78 Å away) moves about 0.05 Å inwards, and its 3 nearest Zn (at first 2.00 to 2.16 Å away) move by up to 0.2 Å outwards and 0.4 Å inwards. At a charge of +1 the defect has the localised electron. 75% of its orbital is on one V, with 8% on one O nearby. The V's 4 bonds to O, of 1.69 to 1.84 Å, lengthen by between 0.03 and 0.09 Å.", "These energies put the crystal 8 meV per atom above its competing phases of other formulas, which is within the functional's error, so it is taken as level with them, which narrows the chemical potentials' range or fixes them.", "At a charge of +1 the defect can capture a hole from the valence-band top, which frees 2.56 eV. The atoms then move, by 2.5 amu^½ Å in mass-weighted distance, and give 0.86 eV to phonons, so the emission peaks at 1.70 eV. Of that relaxation, 0.30 eV is the correction for the cell's size, mostly for the ions' polarisation beyond it. The motion and its forces are only those within the cell. By the forces that set off that motion, the phonons' mean energy is 72 meV, and so the Huang–Rhys factor is 12. That makes the band 0.59 eV wide at half its height in the cold, and 0.63 eV at 300 K. The two states' parabolas cross 0.83 eV up, which is the classical barrier to capture without light. Any error in HSE06's gap passes into these energies. Stiff modes rule the phonons' mean energy, so the Huang–Rhys factor is a lower bound. The hole is taken from its band's edge, though by this method it first traps itself in this crystal, by 0.64 eV, which would lower the zero-phonon line by as much. In our tests in GaN, this method's emission peaks were 0.15 to 0.9 eV too low.", "No run was made at a negative charge, since the search stops where PBEsol shows no level of the defect's own for more electrons, so such a state isn't ruled out.", "A separate search, for the crystal's neutral vacancies, which our DFT code relaxed from a learned potential's guesses, found this defect lower, with a formation energy at the valence-band top of 1.60 eV at a charge of 0, though perhaps on another site. So a stable charge or a level may be missing or wrong here. By this method an electron also traps itself in the perfect crystal, by 0.64 eV, so no more than the rest of its depth binds it to the defect.", "These numbers aren't settled, and are only for information. Counted from the valence-band top, the runs put the level (+1/0) at 3.62 eV.", "O₂ is taken as no richer than at 1000 K and 1 bar, and all else is at 0 K. With the Fermi level less than 1.86 eV above the valence-band top its energy is below zero, so it would form until it had pushed the Fermi level back."]}, "run_times": {"this_property": ["Our DFT code, r²SCAN single point (60 atoms, 16 k-points): 45 s on 4 vCPUs (Intel Xeon 6975P-C).", "Our DFT code, HSE06 single point with band energies (60 atoms, 20 k-points, bands at 2 k-points): 34 min on 32 vCPUs (AMD EPYC).", "Our DFT code, r²SCAN single point with band energies (60 atoms, 30 k-points, bands at 4 k-points): 80 s on 4 vCPUs (AMD EPYC 9R45).", "Our DFT code, r²SCAN DFPT Γ-point phonons, permittivity and Born charges with their ground state (60 atoms, 24 k-points, further k-points of its own for the field's response): 14 min on 16 vCPUs (AMD EPYC).", "pydefect, finite-size charge corrections, 12 runs: 2 to 5 s each on 4 vCPUs, summing to 36 s.", "Its runs, timed or not, include those on the perfect crystal, and any on an element, but not those behind its hull of competing phases."]}}